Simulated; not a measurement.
{"formula": "Ga2TeSeS", "space_group": "Cc", "property": "effective masses", "method": {"name": "r²SCAN+rVV10 without spin–orbit coupling or phonons, as the bare bands' conductivity masses, averaged over each edge's carriers at 300 K", "program": "The DFT code and BoltzTraP2 26.3.1", "known_error": "In our tests against HSE06 with spin–orbit coupling, r²SCAN's mean masses were 8% off for the electrons of 12 semiconductors and 13% off for the holes of nine, which were mostly too light."}, "notes": ["A carrier's mass is the harmonic mean over directions.", "The distance to the next band is the least at one k-point, among the states within 0.1 eV of the edge.", "Spin–orbit coupling on its heavy atoms can change the masses markedly.", "The remaining notes are on the crystal's structure and ground state.", "The gap in r²SCAN+rVV10 is typically 20 to 30% too narrow, by our tests."], "values": {"electron_mass_mₑ": 0.34, "electron_masses_by_direction_mₑ": {"at 16° from a": 0.28, "at 16° from the normal to the ab plane": 0.3, "along b": 0.56}, "electron_density_of_states_mass_mₑ": 0.36, "effective_density_of_conduction_states_at_300_K_per_cm3": 5.4e+18, "conduction_bottom_at": "Γ", "distance_to_the_next_conduction_band_eV": 0.0, "hole_mass_mₑ": 1.1, "hole_masses_by_direction_mₑ": {"at 13° from [10−1]": 0.48, "at 15° from [101]": 2.2, "along b": 4.9}, "hole_density_of_states_mass_mₑ": 2.1, "effective_density_of_valence_states_at_300_K_per_cm3": 7.9e+19, "valence_top_at": "Γ", "distance_to_the_next_valence_band_eV": 0.39}, "structure": {"cell": {"a": 11.679, "b": 7.116, "c": 7.424, "beta": 120.84}, "sites": [["Ga", "4a", 0, 0.0506, 0], ["Ga", "4a", 0.1727, 0.393, 0.5125], ["Te", "4a", 0.0193, 0.4083, 0.106], ["Se", "4a", 0.2068, 0.1002, 0.6764], ["S", "4a", 0.3682, 0.4356, 0.133]], "relaxed_in": "r²SCAN+rVV10", "starting_structure": "a calculated one from the Open Quantum Materials Database"}, "ground_state": {"method": "r²SCAN+rVV10", "program": "dft", "energy_above_hull_meV_per_atom": 45, "magnetic_order": "none"}, "run_times": {"this_property": ["r²SCAN+rVV10 single point with band energies, 6 runs (10 atoms, 36 k-points): from 12 s (bands at 59 k-points) to 32 s (bands at 320 k-points) on 16 vCPUs (AMD EPYC), summing to 2.0 min.", "BoltzTraP2, band interpolation and Boltzmann transport (10 atoms, 5 bands, 699 irreducible k-points): 28 s on 4 vCPUs (AMD EPYC).", "Together these used 35 vCPU-minutes."]}}